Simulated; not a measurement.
{"formula": "BaAg2VSe3S", "space_group": "P1", "property": "surface energy and work function", "of": {"face": "(0 1 -1)", "terminations": ["Ba, with Se at 0.78 Å beneath it as cut", "Se, with Ag at 0.91 Å and Se at 1.65 Å beneath it as cut"]}, "method": {"name": "r²SCAN+rVV10 on a slab", "program": "dft", "known_error": "In our r²SCAN tests on four faces of Fe and Ni, work functions were 0.25 to 1.0 eV too low, and Fe's mean surface energy matched measurement; other magnets' are untested."}, "notes": ["The slab was started in the crystal's magnetic order, and no other was tried at the face.", "The surface stress is rough: in our test on one face of a metal, it went from 0.8 to 1.9 N/m with the mesh and the thickness.", "The moments are sizes, for each element's outermost atoms, however deep those lie. Each is within a sphere whose radius is about 0.4 of its atom's shortest bond, so a change in that bond at the face changes the value by that alone.", "The cut breaks 8.1 Ba–Se (3.34 to 3.35 Å), 5.4 Ag–Se (2.81 to 2.89 Å) and 2.7 Ba–S (3.32 Å) bonds per nm², for the two new faces together.", "The slab's two sides differ, so its energy and stress are their means, and any pair of numbers is in the order of the terminations.", "The slab is bare and stoichiometric. A learned potential (PET-OMat) chose its cut and starting positions, from which r²SCAN+rVV10 relaxed it, with its middle held. A reconstruction may have been missed, and no other thickness was tried.", "The remaining notes are on the crystal's structure and ground state.", "Without a U, r²SCAN+rVV10 can turn an insulating sulfide or selenide with moments into a metal, as r²SCAN did GaV₄S₈ in our tests, though most such metals had no gap in HSE06 either.", "r²SCAN+rVV10 can give a metal moments that are too large, or that the real one lacks, and can choose the wrong order."], "values": {"mean_surface_energy_J_per_m2": 0.58, "work_function_eV": [2.27, 5.27], "mean_tensile_surface_stress_averaged_over_directions_N_per_m": 0.5, "outer_atoms_move_out_from_slab_middle_A": [{"Ba": -0.43}, {"Se": 0.01}], "moment_within_spheres_of_topmost_atoms_μB": [{"V": 1.66}, {"V": 0.06}], "their_moment_within_spheres_in_the_crystal_μB": [{"V": 1.04}, {"V": 1.04}]}, "structure": {"cell": {"a": 6.395, "b": 6.406, "c": 6.444, "alpha": 115.96, "beta": 111.51, "gamma": 100.64}, "sites": [["Ag", "1a", 0, 0, 0], ["Ag", "1a", 0.3429, 0.3703, 0.0054], ["Ba", "1a", 0.6767, 0.183, 0.4891], ["V", "1a", 0.1918, 0.6607, 0.4727], ["Se", "1a", 0.1515, 0.029, 0.4961], ["Se", "1a", 0.2168, 0.7072, 0.8686], ["Se", "1a", 0.8138, 0.328, 0.1009], ["S", "1a", 0.5454, 0.6626, 0.4988]], "relaxed_in": "r²SCAN+rVV10", "starting_structure": "a calculated one from the Open Quantum Materials Database", "slab": {"atoms": 16, "thickness_A": 10.8, "surface_cell": {"a": 6.4, "b": 6.48, "gamma": 116.1}}}, "ground_state": {"method": "r²SCAN+rVV10", "program": "dft", "energy_above_hull_meV_per_atom": 71, "magnetic_order": "ferromagnetic"}, "notes_on_the_results": {"notes": ["Another cut of this face gives 0.53 J/m², as the mean of its two sides."]}, "run_times": {"this_property": ["The learned potential PET-OMat, first guess at the structure, which DFT may not use (8 atoms): 10 s on 4 vCPUs (Intel Xeon).", "The learned potential PET-OMat, screening and relaxations of candidate slabs, 3 runs (at most 96 atoms): from 46 s (1 face) to 3.7 min (13 faces) on 16 vCPUs, summing to 5.5 min.", "r²SCAN+rVV10 relaxation in a fixed cell, 5 runs (spin-polarised, cell with vacuum): from 58 s (16 atoms, 36 k-points, 6 steps) to 8.1 min (32 atoms, 24 k-points, 6 steps) on 16 vCPUs, summing to 23 min.", "r²SCAN+rVV10 single point, 10 runs (spin-polarised): from 50 s (16 atoms, 81 k-points, cell with vacuum) to 7.2 min (16 atoms, 480 k-points) on 16 vCPUs, summing to 30 min.", "r²SCAN+rVV10 single point with band energies, 2 runs (16 atoms, 81 k-points, bands at 20 k-points, spin-polarised, cell with vacuum): 80 s to 2.5 min each on 16 vCPUs.", "Together these used 17 vCPU-hours.", "These runs were for 5 cuts of its faces together."]}}